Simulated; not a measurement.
{"formula": "SrLaRu2O6", "space_group": "Pmn2_1", "property": "plasma frequency and Fermi velocity", "method": {"name": "r²SCAN", "program": "The DFT code and BoltzTraP2 26.3.1", "known_error": "In our tests on 28 metals, its plasma frequencies missed the measured ones by 13% in the median and were mostly too high, most of all in the magnets Fe and FeSn, at 1.7 and 2.6 times the measured."}, "notes": ["BoltzTraP2 interpolated the bands from 2556 irreducible k-points. The sums over the Fermi surface are at 300 K, without spin–orbit coupling. The plasma frequency is Drude's, unscreened. All electrons are taken to have one mean free path λ, which isn't calculated. Correlations that make electrons heavier are left out.", "These are the figures of the magnetic order that is given, and can change much with that order.", "The remaining notes are on the crystal's structure and ground state.", "Without a U, r²SCAN can turn an insulating oxide or halide with moments into a metal.", "r²SCAN can give a metal moments that are too large, or that the real one lacks, and can choose the wrong order."], "caution": "The crystal's structure or ground state is in some doubt; see the notes after the results.", "structure": {"cell": {"a": 7.869, "b": 5.615, "c": 5.569}, "sites": [["Sr", "2a", 0, 0.2103, 0], ["La", "2a", 0, 0.7078, 0.4828], ["Ru", "4b", 0.2494, 0.2493, 0.4931], ["O", "2a", 0, 0.2633, 0.5635], ["O", "2a", 0, 0.7579, 0.9091], ["O", "4b", 0.2098, 0.9571, 0.287], ["O", "4b", 0.2119, 0.4638, 0.2056]], "relaxed_in": "r²SCAN", "starting_structure": "a calculated one from the Materials Project"}, "values": {"plasma_frequency_eV": 1.37, "rms_fermi_velocity_1e5_m_per_s": 1.67, "resistivity_times_mean_free_path_1e-16_ohm_m2": 52.5, "lowest_plasma_frequency_eV": 1.23, "highest_plasma_frequency_eV": 1.57, "resistivity_times_mean_free_path_along_best_axis_1e-16_ohm_m2": 43.8, "resistivity_times_mean_free_path_along_worst_axis_1e-16_ohm_m2": 59.7, "spin_polarisation_of_current_percent": -100}, "ground_state": {"method": "r²SCAN", "program": "dft", "energy_above_hull_meV_per_atom": 16, "magnetic_order": "ferromagnetic"}, "notes_on_the_results": {"notes": ["The plasma frequency is 1.57 eV along c, 1.27 along a and 1.23 along b, with a root mean square of 1.37.", "The resistivity times λ is 43.8 × 10⁻¹⁶ Ω m² along c, 57.0 along a and 59.7 along b, with a harmonic mean of 52.5.", "The mean plasma frequency is 0.00 eV for the majority spin and 1.37 eV for the minority spin, which add in squares. In these sums the two spins have 0.00 and 0.31 states per eV and atom. With one relaxation time, the current's spin polarisation is 100%, in favour of the minority spin.", "The remaining notes are on the crystal's structure and ground state.", "The ground state leaves out spin–orbit coupling, which is strong on Ru, and can change or remove the moments, and with them the order and any gap."]}, "run_times": {"this_property": ["r²SCAN single point with band energies, 16 runs (20 atoms, 500 k-points, spin-polarised): from 53 s (bands at 64 k-points) to 2.4 min (bands at 320 k-points) on 16 vCPUs (AMD EPYC), summing to 28 min.", "BoltzTraP2, band interpolation and Boltzmann transport, 5 runs (20 atoms, 14 bands): from 4 s (64 irreducible k-points) to 46 s (2,556 irreducible k-points) on 4 vCPUs (AMD EPYC), summing to 69 s.", "Together these used 7.6 vCPU-hours."]}}